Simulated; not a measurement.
{"formula": "CePdSn", "space_group": "P-62m", "property": "plasma frequency and Fermi velocity", "method": {"name": "r²SCAN", "program": "The DFT code and BoltzTraP2 26.3.1", "known_error": "In our tests on 28 metals, its plasma frequencies missed the measured ones by 13% in the median and were mostly too high, most of all in the magnets Fe and FeSn, at 1.7 and 2.6 times the measured."}, "notes": ["BoltzTraP2 interpolated the bands from 732 irreducible k-points. The sums over the Fermi surface are at 300 K, without spin–orbit coupling. The plasma frequency is Drude's, unscreened. All electrons are taken to have one mean free path λ, which isn't calculated. Correlations that make electrons heavier are left out.", "These are the figures of the magnetic order that is given, and can change much with that order.", "Where Ce's 4f states lie at the Fermi level, their correlation can make the real velocity and plasma frequency far lower.", "The remaining notes are on the crystal's structure and ground state.", "r²SCAN leaves the 4f electron of trivalent Ce at the Fermi level, which can make an insulator a metal. A partly filled 4f shell has several states in r²SCAN, and a calculation can end in one that is up to 0.1 eV per atom above the lowest.", "r²SCAN can give a metal moments that are too large, or that the real one lacks, and can choose the wrong order."], "caution": "The crystal's structure or ground state is in some doubt; see the notes after the results.", "structure": {"cell": {"a": 7.616, "c": 4.185}, "sites": [["Ce", "3f", 0.4157, 0, 0], ["Pd", "1a", 0, 0, 0], ["Pd", "2d", "1/3", "2/3", 0.5], ["Sn", "3g", 0.7512, 0, 0.5]], "relaxed_in": "r²SCAN", "starting_structure": "a calculated one from the Materials Project"}, "values": {"plasma_frequency_eV": 1.83, "rms_fermi_velocity_1e5_m_per_s": 3.18, "resistivity_times_mean_free_path_1e-16_ohm_m2": 48.8, "lowest_plasma_frequency_eV": 1.55, "highest_plasma_frequency_eV": 2.29, "resistivity_times_mean_free_path_along_best_axis_1e-16_ohm_m2": 29.9, "resistivity_times_mean_free_path_along_worst_axis_1e-16_ohm_m2": 71.3}, "ground_state": {"method": "r²SCAN", "program": "dft", "energy_above_hull_meV_per_atom": 0, "magnetic_order": "antiferromagnetic", "kind_of_order_is_decided_in_this_method": false}, "notes_on_the_results": {"notes": ["The plasma frequency is 1.55 eV in the ab plane and 2.29 along c, with a root mean square of 1.83. On their own k-mesh, these sums have 0.30 states per eV and atom at the Fermi level.", "The resistivity times λ is 71.3 × 10⁻¹⁶ Ω m² in the ab plane and 29.9 along c, with a harmonic mean of 48.8.", "The remaining notes are on the crystal's structure and ground state.", "The magnetic order is undecided, since the lowest states are too close to rank with confidence.", "Spin–orbit coupling takes the ground state's density of states at the Fermi level from 0.31 to 0.39 per eV per atom."]}, "run_times": {"this_property": ["r²SCAN single point with band energies, 10 runs (18 atoms, 294 k-points, spin-polarised): from 3.1 min (bands at 28 k-points) to 19 min (bands at 366 k-points) on 16 vCPUs (AMD EPYC), summing to 1.7 h.", "BoltzTraP2, band interpolation and Boltzmann transport, 5 runs (18 atoms, 22 bands): from 3 s (28 irreducible k-points) to 11 s (732 irreducible k-points) on 4 vCPUs (AMD EPYC), summing to 26 s.", "Together these used 27 vCPU-hours."]}}